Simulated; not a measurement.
{"formula": "Al7Te10", "space_group": "R32", "property": "Raman spectrum", "method": {"name": "harmonic modes at Γ, from force constants by displacements in r²SCAN+rVV10, and Born charges and Raman tensors by perturbation theory in r²SCAN, with Placzek's formula for a powder's areas at 532 nm and 300 K, off resonance", "program": "The DFT code, with our own scripts for the modes, their symmetries and their areas", "known_error": "In our tests on 40 insulators, half of 110 measured Raman lines were met within 1.4%, and nine in ten within 7%; the line of largest area was the one that is measured strongest in 8 of 10 crystals (whose spectra we took from memory), and no efficiency was set against a measured one."}, "notes": ["Strongest means of largest area. Widths aren't calculated, and a narrow line may stand taller.", "Only a few kinds of bond are examined in naming a mode's motion, so it may also stretch others.", "Polar modes are given at their transverse frequencies, with only the Raman area that is scattered within about 15 cm⁻¹ of those. Their longitudinal and oblique waves scatter at other frequencies, and are left out of the lines, the total and the shares.", "Stability away from Γ wasn't calculated.", "The values leave out spin–orbit coupling.", "The remaining notes are on the crystal's structure and ground state.", "The gap in r²SCAN+rVV10 is typically 20 to 30% too narrow, by our tests."], "caution": "Some of these results are doubtful; see the notes after them.", "structure": {"cell": {"a": 14.497, "c": 18.019}, "sites": [["Al", "6c", 0, 0, 0.0717], ["Al", "18f", 0.0048, 0.5905, 0.7487], ["Al", "18f", 0.0783, 0.8847, 0.2698], ["Te", "6c", 0, 0, 0.3294], ["Te", "9d", 0.4152, 0, 0], ["Te", "9e", 0.8255, 0, 0.5], ["Te", "18f", 0.0319, 0.5647, 0.3938], ["Te", "18f", 0.0574, 0.1919, 0.1289]], "relaxed_in": "r²SCAN+rVV10", "starting_structure": "a calculated one from the Materials Project"}, "values": {"lines_allowed_by_symmetry": 49, "strongest_line_cm-1": 144, "strongest_line_percent_of_area": 21, "strongest_line_efficiency_1e-9_per_cm_per_sr": 2000, "total_efficiency_1e-9_per_cm_per_sr": 9300, "lines": [{"frequency_cm-1": 37, "symmetry": "E", "area_percent_of_strongest": null, "kinetic_energy_and_motion": "Te 96%"}, {"frequency_cm-1": 38, "symmetry": "A1", "area_percent_of_strongest": null, "kinetic_energy_and_motion": "Te 89%"}, {"frequency_cm-1": 47, "symmetry": "E", "area_percent_of_strongest": null, "kinetic_energy_and_motion": "Te 91%"}, {"frequency_cm-1": 52, "symmetry": "E", "area_percent_of_strongest": 8, "kinetic_energy_and_motion": "Te 90%"}, {"frequency_cm-1": 56, "symmetry": "E", "area_percent_of_strongest": 5, "kinetic_energy_and_motion": "Te 87%"}, {"frequency_cm-1": 59, "symmetry": "E", "area_percent_of_strongest": 27, "kinetic_energy_and_motion": "Te 91%"}, {"frequency_cm-1": 59, "symmetry": "A1", "area_percent_of_strongest": 16, "kinetic_energy_and_motion": "Te 90%"}, {"frequency_cm-1": 65, "symmetry": "E", "area_percent_of_strongest": 2, "kinetic_energy_and_motion": "Te 90%"}, {"frequency_cm-1": 67, "symmetry": "E", "area_percent_of_strongest": 3, "kinetic_energy_and_motion": "Te 86%"}, {"frequency_cm-1": 71, "symmetry": "E", "area_percent_of_strongest": "<1", "kinetic_energy_and_motion": "Te 89%"}, {"frequency_cm-1": 72, "symmetry": "A1", "area_percent_of_strongest": 47, "kinetic_energy_and_motion": "Te 91%"}, {"frequency_cm-1": 73, "symmetry": "E", "area_percent_of_strongest": 2, "kinetic_energy_and_motion": "Te 88%"}, {"frequency_cm-1": 75, "symmetry": "A1", "area_percent_of_strongest": 18, "kinetic_energy_and_motion": "Te 90%"}, {"frequency_cm-1": 76, "symmetry": "E", "area_percent_of_strongest": 2, "kinetic_energy_and_motion": "Te 86%"}, {"frequency_cm-1": 83, "symmetry": "E", "area_percent_of_strongest": "<1", "kinetic_energy_and_motion": "Te 87%"}, {"frequency_cm-1": 85, "symmetry": "E", "area_percent_of_strongest": 17, "kinetic_energy_and_motion": "Te 91%"}, {"frequency_cm-1": 87, "symmetry": "E", "area_percent_of_strongest": 13, "kinetic_energy_and_motion": "Te 90%"}, {"frequency_cm-1": 91, "symmetry": "A1", "area_percent_of_strongest": 15, "kinetic_energy_and_motion": "Te 93%"}, {"frequency_cm-1": 93, "symmetry": "E", "area_percent_of_strongest": 4, "kinetic_energy_and_motion": "Te 86%"}, {"frequency_cm-1": 100, "symmetry": "A1", "area_percent_of_strongest": 10, "kinetic_energy_and_motion": "Te 92%"}, {"frequency_cm-1": 103, "symmetry": "E", "area_percent_of_strongest": 2, "kinetic_energy_and_motion": "Te 91%"}, {"frequency_cm-1": 120, "symmetry": "A1", "area_percent_of_strongest": 55, "kinetic_energy_and_motion": "Te 96%"}, {"frequency_cm-1": 130, "symmetry": "E", "area_percent_of_strongest": 2, "kinetic_energy_and_motion": "Te 99%"}, {"frequency_cm-1": 130, "symmetry": "A1", "area_percent_of_strongest": 64, "kinetic_energy_and_motion": "Te 99%"}, {"frequency_cm-1": 133, "symmetry": "E", "area_percent_of_strongest": 5, "kinetic_energy_and_motion": "Te 99%"}, {"frequency_cm-1": 136, "symmetry": "E", "area_percent_of_strongest": 6, "kinetic_energy_and_motion": "Te 98%"}, {"frequency_cm-1": 142, "symmetry": "E", "area_percent_of_strongest": 15, "kinetic_energy_and_motion": "Te 99%"}, {"frequency_cm-1": 144, "symmetry": "A1", "area_percent_of_strongest": 100, "kinetic_energy_and_motion": "Te 100%"}, {"frequency_cm-1": 246, "symmetry": "E", "area_percent_of_strongest": 2, "kinetic_energy_and_motion": "Al 87%; stretches Al–Te"}, {"frequency_cm-1": 251, "symmetry": "E", "area_percent_of_strongest": "<1", "kinetic_energy_and_motion": "Al 82%, Te 18%; stretches Al–Te"}, {"frequency_cm-1": 254, "symmetry": "A1", "area_percent_of_strongest": 9, "kinetic_energy_and_motion": "Al 88%; stretches Al–Te"}, {"frequency_cm-1": 260, "symmetry": "E", "area_percent_of_strongest": 4, "kinetic_energy_and_motion": "Al 84%, Te 16%; stretches Al–Te"}, {"frequency_cm-1": 263, "symmetry": "A1", "area_percent_of_strongest": "<1", "kinetic_energy_and_motion": "Al 87%; stretches Al–Te"}, {"frequency_cm-1": 265, "symmetry": "E", "area_percent_of_strongest": 1, "kinetic_energy_and_motion": "Al 82%, Te 18%; stretches Al–Te"}, {"frequency_cm-1": 268, "symmetry": "E", "area_percent_of_strongest": "<1", "kinetic_energy_and_motion": "Al 85%, Te 15%; stretches Al–Te"}, {"frequency_cm-1": 271, "symmetry": "E", "area_percent_of_strongest": "<1", "kinetic_energy_and_motion": "Al 85%, Te 15%; stretches Al–Te"}, {"frequency_cm-1": 282, "symmetry": "E", "area_percent_of_strongest": "<1", "kinetic_energy_and_motion": "Al 88%; stretches Al–Te"}, {"frequency_cm-1": 298, "symmetry": "A1", "area_percent_of_strongest": "<1", "kinetic_energy_and_motion": "Al 92%; stretches Al–Te"}, {"frequency_cm-1": 299, "symmetry": "E", "area_percent_of_strongest": "<1", "kinetic_energy_and_motion": "Al 88%; stretches Al–Te"}, {"frequency_cm-1": 309, "symmetry": "E", "area_percent_of_strongest": 1, "kinetic_energy_and_motion": "Al 91%; stretches Al–Te"}, {"frequency_cm-1": 316, "symmetry": "E", "area_percent_of_strongest": "<1", "kinetic_energy_and_motion": "Al 92%; stretches Al–Te"}, {"frequency_cm-1": 322, "symmetry": "A1", "area_percent_of_strongest": 5, "kinetic_energy_and_motion": "Al 92%; stretches Al–Te"}, {"frequency_cm-1": 334, "symmetry": "E", "area_percent_of_strongest": 4, "kinetic_energy_and_motion": "Al 90%; stretches Al–Te"}, {"frequency_cm-1": 341, "symmetry": "E", "area_percent_of_strongest": "<1", "kinetic_energy_and_motion": "Al 89%; stretches Al–Te"}, {"frequency_cm-1": 345, "symmetry": "A1", "area_percent_of_strongest": "<1", "kinetic_energy_and_motion": "Al 92%; stretches Al–Te"}, {"frequency_cm-1": 359, "symmetry": "E", "area_percent_of_strongest": 1, "kinetic_energy_and_motion": "Al 90%; stretches Al–Te"}, {"frequency_cm-1": 373, "symmetry": "E", "area_percent_of_strongest": "<1", "kinetic_energy_and_motion": "Al 91%; stretches Al–Te"}, {"frequency_cm-1": 379, "symmetry": "A1", "area_percent_of_strongest": 3, "kinetic_energy_and_motion": "Al 91%; stretches Al–Te"}, {"frequency_cm-1": 399, "symmetry": "A1", "area_percent_of_strongest": "<1", "kinetic_energy_and_motion": "Al 99%"}], "optical_modes_by_where_symmetry_allows_them": {"Raman": "16A1", "infrared": "17A2", "Raman and infrared": "33E"}, "mean_electronic_permittivity": 6.98}, "ground_state": {"method": "r²SCAN+rVV10", "program": "dft", "energy_above_hull_meV_per_atom": 0, "magnetic_order": "none"}, "notes_on_the_results": {"notes": ["Its lines under 50 cm⁻¹ aren't counted among the strongest, in the shares or in the efficiencies. They lie close to the laser's own line, and their areas go nearly as the inverse square of an unsure frequency. As calculated, and in percent of the strongest line above 50 cm⁻¹, those areas are 4 at 37, 16 at 38 and 3 at 47 cm⁻¹.", "In the vibration at 144 cm⁻¹, with the largest move of an atom taken as 0.1 Å, the first-order changes of length include −0.03 to +0.08 Å for Al–Te (2.56 to 2.68 Å long, and changing most at 2.67) and −0.02 Å for Al–Al (2.58 Å long).", "For the three strongest lines above 50 cm⁻¹, the sites with at least 15% of the kinetic energy are: Te4 (60%), Te5 (21%) and Te3 (18%) in the A1 line at 144 cm⁻¹; Te4 (42%), Te5 (28%) and Te2 (19%) in the A1 line at 130 cm⁻¹; Te5 (72%) and Te4 (18%) in the A1 line at 120 cm⁻¹. An element's sites are numbered in the structure's order.", "With a least direct gap of only 1.77 eV in r²SCAN+rVV10, the Raman strengths are rough, and in our test a gap of 1.2 eV gave ZnO the wrong strongest line. They grow fast as a gap narrows, so any error in the gap shows in them, and a laser of 2.33 eV that is near the real gap, or above it, gives other strengths, by resonance."]}, "run_times": {"this_property": ["r²SCAN+rVV10 finite-difference Γ-point phonons with their ground state (34 atoms, 3×3×3 k-mesh): 27 s on one H100 GPU.", "r²SCAN DFPT permittivity and Born charges with their ground state (34 atoms, 3×3×3 k-mesh, further k-points of its own for the field's response): 96 s on 16 vCPUs (AMD EPYC).", "r²SCAN DFPT Raman tensors and χ⁽²⁾ with their ground state (34 atoms, 3×3×3 k-mesh, 4×4×4 k-mesh for the density and further k-points of its own for the field's response): 15 min on 16 vCPUs (AMD EPYC).", "Together these used 4.4 vCPU-hours and 27 s of an H100."]}}